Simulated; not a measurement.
{"material": "amorphous SiO₂/largely crystalline HfO₂ with an oxide layer of 50% Lu and 50% Nd", "family": "dipole layers between amorphous silica and largely crystalline hafnia", "design": {"dopant": "Lu", "codopant": "Nd", "share": 50}, "added_cations_1e14_per_cm2": {"Lu": 3.63, "Nd": 3.63}, "method": "Learned potentials made this structure. NEP89 quenched the two films, and PET-MAD relaxed them, and then, with every mass set to 25 u, melted the middle of the stack at 5000 K, held it at 3200 K for 4.5 ps, cooled it to 1400 K in 9 ps and then to 100 K, and relaxed it. r²SCAN in our DFT code at 500 eV (PAW, Γ point, dipole correction) then relaxed it for up to 12 steps, towards 0.12 eV/Å. Atoms tagged 0 stayed where the potentials put them, and those tagged 2 moved as one body. The undoped stacks' and crystalline oxides' values were calculated beforehand in our DFT code, with the same PAW files. A threshold shift is the vacuum step of a blank, which is the same stack with a layer of HfO₂, less this stack's. The learned potential is poor for open 4f shells, so it melted La in place of Nd, and only the DFT relaxation tells the two apart. There Nd is trivalent, with its 4f electrons held in the core, so their levels are left out of the gap.", "check_against_measurements": "This method missed its check: for six elements, differences between mean shifts were 0.32 V off, where 0.25 was allowed and predicting no change gives 0.44. That supports a large change's direction, and not its size. The other quantities are unchecked. No measured shift was compared for Lu. No measured shift was compared for Nd.", "limits": "There is no silicon channel, gate metal or fixed charge, and the layer was put at the interface by hand. The potentials have no explicit long-range electrostatics. PET-MAD's energies favour large dipoles more than r²SCAN's do, so it probably exaggerates differences between layers. The slab's free faces can set its gap. The melt's height is fixed by an assumed volume for each oxide, which the added thickness mostly repeats.", "note": "This is one small glass. Its step scatters from glass to glass by 0.6 to 1.2 V, depending on the layer, so only the mean of many is a prediction. A state's shares are as our DFT code divides it among the atoms, and another division would give other shares.", "caution": "Some of these results are doubtful; see the notes after them.", "zero_of_the_shifts": "The blank only adds HfO₂ to HfO₂, which should shift nothing, yet its vacuum step lies 0.26 ± 0.05 V from that of the stack with no layer, for an unknown cause. So the zero of these shifts is unsure by about that much, and those from the blank were mostly more negative than the measured ones.", "threshold_shift_of_all_cells_V": {"mean": -0.295, "standard_error": 0.064, "cells": 128, "mean_from_the_stack_with_no_layer": -0.03}, "r2SCAN": {"vacuum_step_hafnia_less_silica_eV": -1.833, "slab_gap_eV": 3.985, "highest_filled_state_shares": {"O": 0.94, "Si": 0.04, "Hf": 0.0, "Lu": 0.0, "Nd": 0.02}, "lowest_empty_state_shares": {"O": 0.42, "Si": 0.0, "Hf": 0.57, "Lu": 0.0, "Nd": 0.0}, "threshold_shift_V": -0.025, "largest_force_left_eV_per_angstrom": 3.908, "dopants": {"Lu": {"effective_coordination_number": 4.48, "oxygen_bond_angstrom": 2.188, "share_of_its_oxygens_on_Si": 0.53, "share_of_its_oxygens_on_Hf": 0.47}, "Nd": {"effective_coordination_number": 4.78, "oxygen_bond_angstrom": 2.314, "share_of_its_oxygens_on_Si": 0.44, "share_of_its_oxygens_on_Hf": 0.5}}, "Si_O_Si_bridges": 41, "oxygens_on_one_Si": 14, "O_O_bonds": 0}, "structure_from_the_learned_potentials": {"cell_angstrom": [10.5, 10.5, 29.0], "elements": "O O Si O Si O O O O O Si Si O O O O O O O Si O O Si O O O O O Si O O O O Si O Si O Si O O Si O O O Si O O O Si O Si Si Si Si Si O O O O O O O O O Si Si Si Si O Si O Si Hf O O O Hf Hf O O O O O O Hf Hf O O O O O O O O O O O O O O O Hf Hf O O Hf Hf O O Hf Hf O O O Hf O O Hf Hf Hf O Hf O O O O O Hf O O Hf Hf O Hf O O O O Hf Hf O O Hf Hf O O Lu Nd O O Nd O Nd O O O Nd O O Lu Lu O O Lu", "tags": "00010011011110000011101100110101000001010110010010111111110011111000000011221221212122212111122122222211211112222122112211212112221121111212111211111111111111111111", "positions_angstrom": [[3.497, 2.172, 6.099], [4.709, 10.22, 8.426], [0.591, 2.062, 8.461], [7.432, 2.537, 9.254], [2.102, 1.363, 6.109], [1.678, 7.81, 5.001], [0.778, 2.158, 10.058], [2.79, 3.657, 11.062], [9.574, 1.588, 8.117], [8.602, 0.33, 10.281], [6.8, 3.999, 9.595], [9.693, 7.16, 11.835], [5.388, 3.738, 10.449], [1.025, 2.388, 5.444], [9.637, 4.157, 6.192], [4.038, 8.484, 5.653], [7.383, 0.137, 8.068], [5.687, 0.768, 6.259], [4.92, 8.33, 10.41], [4.145, 4.557, 11.084], [9.762, 6.429, 15.051], [10.448, 8.305, 8.734], [4.562, 1.006, 9.413], [8.442, 6.728, 12.778], [1.365, 6.654, 7.382], [8.922, 6.267, 7.813], [8.052, 8.241, 9.579], [2.354, 7.908, 9.662], [2.509, 8.99, 5.759], [6.979, 9.258, 11.78], [2.26, 10.498, 5.234], [3.149, 1.219, 10.152], [4.19, 7.248, 8.03], [8.236, 1.189, 8.936], [9.948, 6.637, 5.466], [6.011, 10.142, 7.4], [7.526, 5.428, 5.772], [3.902, 7.388, 9.605], [5.747, 3.474, 6.174], [4.412, 9.556, 12.64], [4.978, 2.168, 6.713], [8.84, 2.57, 19.687], [9.785, 6.468, 10.38], [4.911, 2.234, 8.357], [9.001, 5.64, 6.321], [2.504, 8.984, 18.701], [5.216, 6.1, 6.134], [1.629, 1.094, 7.658], [9.069, 0.292, 16.024], [0.963, 3.523, 7.821], [5.4, 9.55, 11.405], [9.249, 7.255, 9.05], [6.783, 1.549, 14.705], [2.124, 2.173, 10.965], [0.07, 5.635, 13.888], [3.867, 5.918, 10.264], [9.724, 9.278, 15.982], [1.735, 1.678, 12.454], [6.573, 4.87, 8.227], [2.074, 9.091, 7.312], [6.866, 4.182, 18.924], [5.519, 0.519, 10.64], [9.558, 8.784, 11.671], [2.144, 2.373, 15.295], [8.282, 9.332, 10.794], [6.244, 4.941, 6.62], [4.938, 7.596, 6.662], [1.471, 7.997, 8.307], [6.199, 8.6, 6.934], [1.042, 6.544, 5.783], [1.518, 5.007, 5.499], [0.704, 3.779, 6.219], [9.732, 7.562, 20.079], [8.09, 0.092, 20.375], [6.436, 6.492, 22.184], [9.936, 3.969, 21.994], [6.702, 2.599, 20.168], [8.186, 5.376, 22.476], [8.182, 9.256, 23.93], [2.264, 3.167, 19.108], [6.436, 3.967, 21.992], [8.314, 5.685, 20.353], [2.935, 6.491, 22.185], [5.662, 9.632, 17.58], [4.685, 5.377, 22.476], [1.184, 0.129, 22.462], [8.189, 6.817, 23.996], [6.377, 1.224, 18.878], [9.935, 1.248, 22.176], [1.172, 0.67, 20.346], [7.667, 8.069, 19.588], [2.513, 9.833, 15.936], [6.808, 5.634, 14.941], [4.683, 9.257, 23.933], [4.686, 6.816, 23.999], [4.251, 7.289, 14.84], [6.433, 9.22, 21.98], [4.684, 4.003, 23.945], [9.936, 6.494, 22.174], [4.683, 1.561, 23.99], [9.936, 9.223, 21.978], [6.436, 7.966, 23.566], [3.859, 4.355, 19.0], [3.36, 1.239, 17.903], [2.935, 9.217, 21.98], [6.542, 4.606, 16.665], [9.089, 4.389, 18.826], [1.605, 7.429, 16.614], [10.116, 6.216, 18.662], [1.184, 5.377, 22.475], [9.936, 7.964, 23.561], [1.186, 4.003, 23.947], [1.185, 1.56, 23.992], [4.839, 5.456, 20.417], [2.935, 7.966, 23.567], [2.934, 1.244, 22.174], [0.689, 0.777, 17.719], [9.738, 0.655, 19.293], [9.935, 2.71, 23.574], [6.435, 2.71, 23.572], [4.657, 3.816, 17.265], [1.687, 2.344, 17.219], [8.184, 4.003, 23.948], [3.025, 6.186, 18.691], [2.934, 3.967, 21.991], [1.13, 7.162, 20.624], [6.823, 2.624, 15.973], [4.684, 0.128, 22.46], [1.18, 6.816, 23.996], [6.435, 1.244, 22.178], [6.297, 9.677, 19.514], [3.058, 1.346, 19.883], [8.185, 1.561, 23.994], [1.053, 9.231, 17.188], [4.582, 0.063, 20.392], [7.651, 0.184, 15.136], [10.202, 9.127, 18.934], [1.184, 9.256, 23.932], [2.94, 7.691, 20.078], [8.185, 0.13, 22.461], [5.044, 7.978, 19.749], [9.826, 4.287, 13.4], [6.44, 6.439, 19.596], [2.935, 2.71, 23.57], [5.999, 6.362, 17.644], [8.682, 0.652, 17.549], [0.399, 5.788, 16.766], [3.209, 0.343, 14.107], [7.202, 2.242, 13.346], [0.548, 6.688, 12.686], [7.839, 7.656, 14.835], [4.64, 2.759, 20.127], [7.27, 4.462, 12.828], [1.502, 5.186, 14.557], [8.478, 4.905, 17.044], [5.235, 1.027, 14.883], [4.08, 7.898, 16.988], [0.278, 3.761, 17.528], [9.963, 1.357, 15.19], [0.528, 2.589, 13.986], [5.293, 1.244, 17.102], [7.7, 4.761, 10.647], [4.473, 5.005, 12.609], [3.132, 6.296, 13.602]]}, "structure_after_r2SCAN": {"cell_angstrom": [10.5, 10.5, 29.0], "elements": "O O Si O Si O O O O O Si Si O O O O O O O Si O O Si O O O O O Si O O O O Si O Si O Si O O Si O O O Si O O O Si O Si Si Si Si Si O O O O O O O O O Si Si Si Si O Si O Si Hf O O O Hf Hf O O O O O O Hf Hf O O O O O O O O O O O O O O O Hf Hf O O Hf Hf O O Hf Hf O O O Hf O O Hf Hf Hf O Hf O O O O O Hf O O Hf Hf O Hf O O O O Hf Hf O O Hf Hf O O Lu Nd O O Nd O Nd O O O Nd O O Lu Lu O O Lu", "tags": "00010011011110000011101100110101000001010110010010111111110011111000000011221221212122212111122122222211211112222122112211212112221121111212111211111111111111111111", "positions_angstrom": [[3.497, 2.172, 6.099], [4.709, 10.22, 8.426], [0.591, 2.062, 8.461], [7.415, 2.523, 9.28], [2.102, 1.363, 6.109], [1.678, 7.81, 5.001], [0.843, 2.219, 10.074], [2.877, 3.684, 11.229], [9.574, 1.588, 8.117], [8.613, 0.336, 10.272], [6.779, 3.997, 9.613], [9.849, 7.211, 11.767], [5.389, 3.717, 10.495], [1.025, 2.388, 5.444], [9.637, 4.157, 6.192], [4.038, 8.484, 5.653], [7.383, 0.137, 8.068], [5.687, 0.768, 6.259], [5.031, 8.255, 10.272], [4.228, 4.635, 11.2], [10.401, 6.478, 14.958], [10.448, 8.305, 8.734], [4.578, 0.993, 9.423], [8.696, 6.669, 12.769], [1.365, 6.654, 7.382], [8.922, 6.267, 7.813], [8.06, 8.236, 9.554], [2.362, 7.893, 9.653], [2.509, 8.99, 5.759], [7.029, 9.232, 11.738], [2.26, 10.498, 5.234], [3.155, 1.289, 10.047], [4.19, 7.248, 8.03], [8.236, 1.189, 8.936], [9.948, 6.637, 5.466], [6.011, 10.142, 7.4], [7.526, 5.428, 5.772], [3.889, 7.337, 9.59], [5.747, 3.474, 6.174], [4.482, 9.033, 12.637], [4.978, 2.168, 6.713], [10.206, 2.353, 19.403], [9.824, 6.45, 10.341], [4.911, 2.234, 8.357], [9.001, 5.64, 6.321], [3.842, 8.761, 18.435], [5.216, 6.1, 6.134], [1.629, 1.094, 7.658], [10.262, 0.197, 15.845], [0.963, 3.523, 7.821], [5.452, 9.37, 11.369], [9.255, 7.249, 9.038], [7.834, 1.233, 14.468], [2.216, 2.209, 10.966], [0.68, 5.809, 13.667], [3.896, 5.877, 10.218], [11.228, 9.372, 15.722], [2.057, 1.607, 12.462], [6.573, 4.87, 8.227], [2.074, 9.091, 7.312], [8.149, 3.89, 18.803], [5.36, 0.415, 10.771], [9.615, 8.807, 11.6], [3.264, 2.387, 15.107], [8.325, 9.326, 10.756], [6.244, 4.941, 6.62], [4.938, 7.596, 6.662], [1.471, 7.997, 8.307], [6.199, 8.6, 6.934], [1.042, 6.544, 5.783], [1.518, 5.007, 5.499], [0.704, 3.779, 6.219], [11.008, 7.358, 19.836], [9.248, 0.075, 20.183], [7.736, 6.307, 22.014], [11.236, 3.784, 21.824], [8.009, 2.182, 19.924], [9.485, 5.191, 22.306], [9.481, 9.071, 23.76], [3.433, 2.879, 19.085], [7.735, 3.782, 21.822], [9.629, 5.475, 20.152], [4.235, 6.306, 22.015], [6.96, 9.128, 17.386], [5.985, 5.192, 22.306], [2.484, -0.056, 22.292], [9.488, 6.632, 23.826], [7.512, 0.955, 18.528], [11.234, 1.063, 22.006], [2.495, 0.339, 20.191], [8.954, 7.883, 19.492], [3.769, 9.848, 15.65], [7.654, 4.972, 14.814], [5.982, 9.072, 23.764], [5.985, 6.631, 23.829], [5.923, 7.183, 14.914], [7.732, 9.035, 21.81], [5.983, 3.818, 23.775], [11.235, 6.309, 22.004], [5.983, 1.376, 23.82], [11.235, 9.038, 21.808], [7.736, 7.781, 23.396], [5.006, 4.119, 19.05], [4.606, 1.059, 17.725], [4.235, 9.032, 21.81], [7.638, 4.109, 16.619], [10.342, 4.168, 18.56], [2.962, 7.284, 16.151], [11.211, 6.132, 18.317], [2.484, 5.192, 22.305], [11.235, 7.779, 23.391], [2.486, 3.818, 23.777], [2.484, 1.375, 23.823], [6.188, 5.221, 20.276], [4.235, 7.781, 23.397], [4.234, 1.058, 22.004], [1.949, 0.721, 17.546], [11.037, 0.424, 19.077], [11.235, 2.525, 23.404], [7.734, 2.524, 23.402], [5.647, 3.8, 17.231], [2.984, 2.293, 17.071], [9.483, 3.818, 23.778], [4.298, 6.017, 18.68], [4.233, 3.782, 21.821], [2.393, 6.904, 20.401], [7.702, 2.203, 15.828], [5.983, -0.058, 22.29], [2.48, 6.63, 23.826], [7.734, 1.059, 22.008], [7.57, 9.425, 19.34], [4.338, 1.086, 19.704], [9.484, 1.376, 23.824], [2.398, 9.159, 16.86], [5.887, -0.195, 20.221], [8.808, -0.031, 15.01], [11.527, 8.925, 18.692], [2.483, 9.07, 23.762], [4.17, 7.6, 19.974], [9.484, -0.055, 22.291], [6.306, 7.709, 19.567], [10.522, 4.389, 13.199], [7.757, 6.17, 19.436], [4.234, 2.524, 23.4], [7.394, 6.122, 17.459], [9.878, 0.347, 17.422], [1.427, 5.777, 16.391], [4.055, 0.534, 13.85], [8.223, 2.001, 13.146], [0.782, 6.918, 12.477], [7.994, 7.223, 14.867], [5.939, 2.487, 19.994], [8.287, 4.224, 12.704], [2.205, 5.436, 14.182], [9.651, 4.368, 16.771], [6.307, 0.594, 14.506], [5.377, 7.422, 17.142], [1.666, 3.797, 17.27], [10.928, 1.502, 15.158], [1.418, 2.904, 14.058], [6.404, 0.585, 16.762], [7.712, 4.804, 10.596], [4.618, 5.251, 12.66], [4.038, 6.914, 13.878]]}, "notes_on_the_results": {"known_limit": "Where our DFT code holds a lanthanide's 4f shell in the core, it uses pslibrary's PAW files with an added f projector. That projector was set by agreement with VASP, so a repeat in VASP isn't wholly independent. "}, "run_times": ["melt and quench of 2 cells with the learned potential PET-MAD, 64 runs (164 atoms): 2,451 to 6,297 s each on 4 vCPUs (AMD EPYC, Intel Xeon).", "r²SCAN relaxation in our DFT code, 128 runs (164 atoms): 128 to 1,250 s each on 16 vCPUs (AMD EPYC, Intel Xeon).", "HSE06 single point in our DFT code, 4 runs (164 atoms): 422 to 1,020 s each on 16 vCPUs (AMD EPYC, Intel Xeon)."]}